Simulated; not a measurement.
{"formula": "HfCoB4", "space_group": "Pbam", "property": "orbital make-up of the electronic states", "method": {"name": "r²SCAN, with Löwdin's projections of the states", "program": "our DFT code", "known_error": "In our tests on 61 crystals, our DFT code and VASP agreed within 0.05 eV on a centre and 1 point on a share nine times in ten, but another choice of orbitals often changes a share by 10 to 60% of itself, and typically moves a centre by 0.1 eV, or by 0.3 for an early metal's d and 0.7 for a metal's p."}, "notes": ["Our DFT code projects the states on free atoms' orbitals, made orthogonal by Löwdin's method, and our own script averages over energy, so counts and shares are approximate.", "A shell's centre is the mean energy of the middle 80% of its filled states, over all its element's atoms, and its marks are the means around their 10% and 90% points. Its count includes its share of the bonds, so a formally empty shell has one too.", "Energies are from the Fermi level, and states are counted down to −12 eV, or −17 for Hf 5d and B 2p. A shell may have gaps between its marks, so its centre is a mean and needn't be a level. Weight in a distant band can pull a mark far out, and the centre too.", "Densities of states are of both spins, and are converged to about 5%, except beside narrow peaks and in dips. Those at the Fermi level are averaged over about 0.1 eV, so beside a steep edge they take in its tail.", "The rest of the states lies in shells that aren't named, such as most elements' outer s, or in no orbital, as between the atoms. Most metals' empty p shells aren't projected on, so their neighbours' counts and shares take in part of that weight.", "These states are calculated without spin–orbit coupling, which would split Hf 5d.", "The remaining notes are on the crystal's structure and ground state.", "r²SCAN puts the magnetic metals Cr, Fe and Co too low in energy beside many of their compounds, so one that has been made can seem unstable, most of all where that element is among its competing phases."], "structure": {"cell": {"a": 5.747, "b": 11.158, "c": 3.201}, "sites": [["Hf", "4g", 0.1287, 0.151, 0], ["Co", "4g", 0.1375, 0.4105, 0], ["B", "4h", 0.0227, 0.6934, 0.5], ["B", "4h", 0.1142, 0.5475, 0.5], ["B", "4h", 0.1329, 0.9671, 0.5], ["B", "4h", 0.2101, 0.8129, 0.5]], "relaxed_in": "r²SCAN", "starting_structure": "a calculated one from the Open Quantum Materials Database"}, "values": {"filled_shells": {"Hf 5d": {"electrons_per_atom": 2.9, "centre_eV": -4.78, "lower_mark_eV": -10.5, "upper_mark_eV": -1.0}, "Co 3d": {"electrons_per_atom": 7.8, "centre_eV": -2.71, "lower_mark_eV": -5.5, "upper_mark_eV": -0.7}, "B 2p": {"electrons_per_atom": 2.6, "centre_eV": -5.82, "lower_mark_eV": -10.9, "upper_mark_eV": -2.3}}, "states_at_the_fermi_level_per_eV_per_atom": 0.3, "mean_states_per_eV_per_atom_in_ranges_from_the_fermi_level": {"−1.5 to 0 eV": 0.32, "−0.3 to 0 eV": 0.25, "0 to 0.3 eV": 0.36, "0 to 1.5 eV": 0.29}, "shares_at_the_fermi_level_percent": {"Co 3d": 51, "B 2p": 26, "Hf 5d": 20, "the rest": 3}, "states_at_the_fermi_level_per_eV_per_atom_of_its_element": {"Hf 5d": 0.36, "Co 3d": 0.93, "B 2p": 0.12}}, "ground_state": {"method": "r²SCAN", "program": "our DFT code", "energy_above_hull_meV_per_atom": 20, "magnetic_order": "none"}, "notes_on_the_results": {"notes": ["Within 1.5 eV of the Fermi level the density of states, per eV and atom and averaged over about 0.1 eV, is highest (0.48) at the lower end of that range. Within 1.5 eV of the Fermi level it is lowest (0.20) at +0.55 eV."]}, "run_times": {"this_property": ["Our DFT code, r²SCAN single point with density of states (24 atoms, 264 k-points, 1,440-point k-mesh for the density of states): 45 s on 16 vCPUs (AMD EPYC)."]}}